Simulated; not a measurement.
{"formula": "Ti4MoCu", "space_group": "P4/mmm", "property": "magnetic ground state among collinear orders", "method": {"name": "r²SCAN", "program": "dft", "known_error": "On metals with no moment on V to Ni or in an f shell in our tests, it told rightly whether a magnet has a net moment or is an antiferromagnet in 4 of 7, gave moments to 7 of 18 that have no magnetic order, and made weak magnets' moments several times too large. Its competing phases and elements may have used any of our builds. Put on one zero, their energies agreed within 0.13 meV per atom in nine of ten, but about one magnetic run in fifty ended in another state."}, "notes": ["The moments are spins alone, and a site's is that within a sphere whose radius is about 0.4 of its atom's shortest bond.", "A label such as Ti1 counts that element's sites, in the structure's order."], "caution": "Some of these results are doubtful; see the notes after them.", "values": {"magnetic_order": "ferromagnetic", "kind_of_order_is_decided_in_this_method": false, "net_moment_μB_per_formula_unit": 1.02, "magnetisation_T": 0.13, "site_moments_μB": {"Ti1": 0.29, "Mo": 0.08, "Cu": 0.07}, "spin_polarisation_at_fermi_level_percent": -14, "list_of_orders": [{"order": "parallel spins", "energy_meV_per_magnetic_atom": 0}, {"order": "spins opposed in none of the Ti1–Ti1 pairs at 3.15 Å and all at 6.49 Å", "energy_meV_per_magnetic_atom": 0.8}, {"order": "spins opposed in half of the Ti1–Ti1 pairs at 3.15 Å and all at 6.49 Å", "energy_meV_per_magnetic_atom": 2.9}, {"order": "spins opposed in half of the Ti1–Ti1 pairs at 3.15 Å and none at 6.49 Å", "energy_meV_per_magnetic_atom": 5.1}]}, "structure": {"cell": {"a": 3.154, "c": 9.482}, "sites": [["Ti", "2g", 0, 0, 0.3422], ["Ti", "2h", 0.5, 0.5, 0.1579], ["Mo", "1a", 0, 0, 0], ["Cu", "1d", 0.5, 0.5, 0.5]], "relaxed_in": "r²SCAN", "starting_structure": "a calculated one from the Alexandria database"}, "ground_state": {"method": "r²SCAN", "program": "dft", "energy_above_hull_meV_per_atom": 81}, "notes_on_the_results": {"notes": ["By their coarse meshes of k-points, the list's energies can be several meV off.", "The polarisation is averaged over about 0.1 eV, and is negative since it favours the minority spin.", "The magnetic order is undecided, since the lowest states are too close to rank with confidence. One of them has opposed spins and no net moment, and the values are for another. DFT often gives a metal weak moments that the real one lacks, so this one's may not be real.", "This is the lowest state found from 13 collinear starts. The list's distances and energies, per magnetic atom, are from rougher runs with fewer k-points, on the structure relaxed from parallel spins. With the full k-points, and relaxed only where that promised a gain, the best other state lies 0.3 meV per magnetic atom higher. The list leaves out further states, from +10.5 up. The atoms that count as magnetic here are half of the Ti."]}}